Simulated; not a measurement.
{"material": "amorphous B₂Ca₂O₅ on GaN", "family": "amorphous insulators on GaN and silicon carbide", "design": {"channel": "GaN", "host": "Ca", "guest": "B", "share": 0.5, "nitrogen": 0}, "what": "one periodic stack of amorphous B₂Ca₂O₅ and GaN(0001), with two interfaces", "formula": "Ca28Ga120B28H18N120O79", "method": "Quenched from the melt with the learned potential PET-MAD, and partly relaxed in r²SCAN with the channel's inner planes held. The barriers use this stack's line-up, HSE06 edges for the channel, and dielectric-dependent PBE0 edges for the vibrating glass. The channel is two mirrored halves, whose backs are capped with hydrogen and face each other across a gap.", "check_against_measurements": {"summary": "Barriers for holes were compared with 18 photoemission values from three groups, mostly of simple oxides on GaN. A change of insulator within one group's values was 0.63 eV off, against 1.03 eV for predicting no change, but among the metal oxides alone it was hardly better than predicting no change. Barriers for electrons failed the same check (1.6 eV off, no better than no change), and oxynitrides, the interface's own dipole and the other properties are unchecked.", "properties": {"barrier for holes": {"bar": "missed, with an error in a change of 0.63 eV, where 0.5 was allowed and predicting no change gives 1.03", "least_change_taken_as_resolved": "0.65 eV"}}, "failed": {"barrier for electrons": "an error in a change of 1.63 eV, against a bar of 0.50 and 1.60 for predicting no change"}}, "known_limit": "Against 12 measured cases on GaN and SiC, ten of this method's conduction edges were within about 0.8 eV, as often high as low. MgO's was about 3 eV too low, and that of an oxide of Al and Ti 1.5 eV too high. So a change in the barrier for electrons between insulators was no better than predicting none.", "caveats": ["By our own rule, a cell is partly crystallised if its cations' strongest Bragg peak is over half a perfect crystal's. Glassy ones have 0.15 to 0.4 of it, and some lie between.", "The hybrid's gaps of these glasses can miss those of real films by about 2 eV either way. Silica's is 9.9 eV against a measured 8.9 (Afanas'ev and Stesmans, 2000), and MgO's barriers on GaN are 2.3 eV for holes and 0.1 for electrons, against a measured 1.2 and 2.8 (Supardan and colleagues, 2019)."], "quench_ps": 13.8, "partly_crystallised": false, "strongest_bragg_peak_of_the_cations": 0.152, "barriers_ev": {"electrons": 3.074, "holes": 1.018}, "r2scan_gap_at_one_k_point_ev": 1.561, "largest_force_left_ev_angstrom": 0.123, "structure_from_learned_potential": {"lattice_angstrom": [[9.567, 5.524, 0.0], [-9.567, 5.524, 0.0], [0.0, 0.0, 51.23]], "sites_fractional": [["Ga", 0.0051, 0.5023, 0.5482], ["Ga", 0.1741, 0.84, 0.5488], ["Ga", 0.9963, 0.9949, 0.5469], ["Ga", 0.1594, 0.3288, 0.5481], ["Ga", 0.3343, 0.6691, 0.5477], ["Ga", 0.3277, 0.1733, 0.5489], ["Ga", 0.4973, 0.499, 0.5408], ["Ga", 0.6612, 0.8334, 0.5483], ["Ga", 0.4962, 0.003, 0.5458], ["Ga", 0.6637, 0.3352, 0.549], ["Ga", 0.8363, 0.6717, 0.5468], ["Ga", 0.8305, 0.1643, 0.5509], ["N", 0.1708, 0.6722, 0.5352], ["N", 0.3323, 0.01, 0.535], ["N", 0.1602, 0.1647, 0.5349], ["N", 0.3284, 0.4977, 0.5352], ["N", 0.4984, 0.8357, 0.5346], ["N", 0.4973, 0.3327, 0.5344], ["N", 0.6646, 0.6676, 0.5351], ["N", 0.8288, 0.9962, 0.5357], ["N", 0.667, 0.1705, 0.5362], ["N", 0.8342, 0.5016, 0.5364], ["N", 0.0054, 0.833, 0.5346], ["N", 0.9959, 0.3313, 0.5359], ["Ga", 0.1671, 0.668, 0.4972], ["Ga", 0.3324, 0.0012, 0.4971], ["Ga", 0.1661, 0.1662, 0.4971], ["Ga", 0.3306, 0.4995, 0.4964], ["Ga", 0.5, 0.8336, 0.4968], ["Ga", 0.4996, 0.3309, 0.4962], ["Ga", 0.6682, 0.6688, 0.4962], ["Ga", 0.8328, 0.0001, 0.4975], ["Ga", 0.6678, 0.1676, 0.4977], ["Ga", 0.8336, 0.4999, 0.4977], ["Ga", 0.0019, 0.8338, 0.4969], ["Ga", 0.9988, 0.3324, 0.4976], ["N", 0.0, 0.5, 0.4845], ["N", 0.1667, 0.8333, 0.4845], ["N", 0.0, 0.0, 0.4845], ["N", 0.1667, 0.3333, 0.4845], ["N", 0.3333, 0.6667, 0.4845], ["N", 0.3333, 0.1667, 0.4845], ["N", 0.5, 0.5, 0.4845], ["N", 0.6667, 0.8333, 0.4845], ["N", 0.5, 0.0, 0.4845], ["N", 0.6667, 0.3333, 0.4845], ["N", 0.8333, 0.6667, 0.4845], ["N", 0.8333, 0.1667, 0.4845], ["Ga", 0.0, 0.5, 0.4463], ["Ga", 0.1667, 0.8333, 0.4463], ["Ga", 0.0, 0.0, 0.4463], ["Ga", 0.1667, 0.3333, 0.4463], ["Ga", 0.3333, 0.6667, 0.4463], ["Ga", 0.3333, 0.1667, 0.4463], ["Ga", 0.5, 0.5, 0.4463], ["Ga", 0.6667, 0.8333, 0.4463], ["Ga", 0.5, 0.0, 0.4463], ["Ga", 0.6667, 0.3333, 0.4463], ["Ga", 0.8333, 0.6667, 0.4463], ["Ga", 0.8333, 0.1667, 0.4463], ["N", 0.1667, 0.6667, 0.4338], ["N", 0.3333, 1.0, 0.4338], ["N", 0.1667, 0.1667, 0.4338], ["N", 0.3333, 0.5, 0.4338], ["N", 0.5, 0.8333, 0.4338], ["N", 0.5, 0.3333, 0.4338], ["N", 0.6667, 0.6667, 0.4338], ["N", 0.8333, 1.0, 0.4338], ["N", 0.6667, 0.1667, 0.4338], ["N", 0.8333, 0.5, 0.4338], ["N", 0.0, 0.8333, 0.4338], ["N", 1.0, 0.3333, 0.4338], ["Ga", 0.1667, 0.6667, 0.3956], ["Ga", 0.3333, 1.0, 0.3956], ["Ga", 0.1667, 0.1667, 0.3956], ["Ga", 0.3333, 0.5, 0.3956], ["Ga", 0.5, 0.8333, 0.3956], ["Ga", 0.5, 0.3333, 0.3956], ["Ga", 0.6667, 0.6667, 0.3956], ["Ga", 0.8333, 1.0, 0.3956], ["Ga", 0.6667, 0.1667, 0.3956], ["Ga", 0.8333, 0.5, 0.3956], ["Ga", 0.0, 0.8333, 0.3956], ["Ga", 1.0, 0.3333, 0.3956], ["N", 0.0, 0.5, 0.3831], ["N", 0.1667, 0.8333, 0.3831], ["N", 0.0, 0.0, 0.3831], ["N", 0.1667, 0.3333, 0.3831], ["N", 0.3333, 0.6667, 0.3831], ["N", 0.3333, 0.1667, 0.3831], ["N", 0.5, 0.5, 0.3831], ["N", 0.6667, 0.8333, 0.3831], ["N", 0.5, 0.0, 0.3831], ["N", 0.6667, 0.3333, 0.3831], ["N", 0.8333, 0.6667, 0.3831], ["N", 0.8333, 0.1667, 0.3831], ["Ga", 0.0, 0.5, 0.3449], ["Ga", 0.1667, 0.8333, 0.3449], ["Ga", 0.0, 0.0, 0.3449], ["Ga", 0.1667, 0.3333, 0.3449], ["Ga", 0.3333, 0.6667, 0.3449], ["Ga", 0.3333, 0.1667, 0.3449], ["Ga", 0.5, 0.5, 0.3449], ["Ga", 0.6667, 0.8333, 0.3449], ["Ga", 0.5, 0.0, 0.3449], ["Ga", 0.6667, 0.3333, 0.3449], ["Ga", 0.8333, 0.6667, 0.3449], ["Ga", 0.8333, 0.1667, 0.3449], ["N", 0.1667, 0.6667, 0.3324], ["N", 0.3333, 1.0, 0.3324], ["N", 0.1667, 0.1667, 0.3324], ["N", 0.3333, 0.5, 0.3324], ["N", 0.5, 0.8333, 0.3324], ["N", 0.5, 0.3333, 0.3324], ["N", 0.6667, 0.6667, 0.3324], ["N", 0.8333, 1.0, 0.3324], ["N", 0.6667, 0.1667, 0.3324], ["N", 0.8333, 0.5, 0.3324], ["N", 0.0, 0.8333, 0.3324], ["N", 1.0, 0.3333, 0.3324], ["H", 0.3333, 1.0, 0.3125], ["H", 0.1667, 0.1667, 0.3125], ["H", 0.3333, 0.5, 0.3125], ["H", 0.5, 0.8333, 0.3125], ["H", 0.6667, 0.6667, 0.3125], ["H", 0.6667, 0.1667, 0.3125], ["H", 0.8333, 0.5, 0.3125], ["H", 0.0, 0.8333, 0.3125], ["H", 1.0, 0.3333, 0.3125], ["Ga", 0.9976, 0.4954, 0.0013], ["Ga", 0.1737, 0.8334, 0.9995], ["Ga", 0.0027, 0.9986, 0.0009], ["Ga", 0.1667, 0.3304, 0.9977], ["Ga", 0.3315, 0.6658, 0.0001], ["Ga", 0.336, 0.1662, 0.9994], ["Ga", 0.5054, 0.5099, 0.9971], ["Ga", 0.6663, 0.8414, 0.0006], ["Ga", 0.5017, 0.9999, 0.9994], ["Ga", 0.6654, 0.3356, 0.0065], ["Ga", 0.8393, 0.6748, 0.9988], ["Ga", 0.8396, 0.1731, 0.9999], ["N", 0.1631, 0.6633, 0.0127], ["N", 0.3374, 0.0002, 0.0125], ["N", 0.169, 0.1653, 0.0124], ["N", 0.3343, 0.4997, 0.0112], ["N", 0.4972, 0.8333, 0.0132], ["N", 0.5007, 0.3401, 0.0125], ["N", 0.6724, 0.6749, 0.0114], ["N", 0.8364, 0.0052, 0.0124], ["N", 0.6687, 0.1687, 0.0123], ["N", 0.8326, 0.5051, 0.0125], ["N", 0.0073, 0.8337, 0.0125], ["N", 0.0047, 0.3344, 0.0133], ["Ga", 0.1668, 0.6667, 0.0506], ["Ga", 0.3337, 0.9999, 0.0504], ["Ga", 0.167, 0.1669, 0.0502], ["Ga", 0.3331, 0.4994, 0.0496], ["Ga", 0.4992, 0.8329, 0.0508], ["Ga", 0.4979, 0.3345, 0.051], ["Ga", 0.6671, 0.6673, 0.0499], ["Ga", 0.8339, 0.0006, 0.0506], ["Ga", 0.6669, 0.165, 0.0512], ["Ga", 0.835, 0.5027, 0.0513], ["Ga", 0.0015, 0.8335, 0.0505], ["Ga", 0.0016, 0.3333, 0.0508], ["N", 0.0, 0.5, 0.0632], ["N", 0.1667, 0.8333, 0.0632], ["N", 0.0, 0.0, 0.0632], ["N", 0.1667, 0.3333, 0.0632], ["N", 0.3333, 0.6667, 0.0632], ["N", 0.3333, 0.1667, 0.0632], ["N", 0.5, 0.5, 0.0632], ["N", 0.6667, 0.8333, 0.0632], ["N", 0.5, 0.0, 0.0632], ["N", 0.6667, 0.3333, 0.0632], ["N", 0.8333, 0.6667, 0.0632], ["N", 0.8333, 0.1667, 0.0632], ["Ga", 0.0, 0.5, 0.1014], ["Ga", 0.1667, 0.8333, 0.1014], ["Ga", 0.0, 0.0, 0.1014], ["Ga", 0.1667, 0.3333, 0.1014], ["Ga", 0.3333, 0.6667, 0.1014], ["Ga", 0.3333, 0.1667, 0.1014], ["Ga", 0.5, 0.5, 0.1014], ["Ga", 0.6667, 0.8333, 0.1014], ["Ga", 0.5, 0.0, 0.1014], ["Ga", 0.6667, 0.3333, 0.1014], ["Ga", 0.8333, 0.6667, 0.1014], ["Ga", 0.8333, 0.1667, 0.1014], ["N", 0.1667, 0.6667, 0.1139], ["N", 0.3333, 1.0, 0.1139], ["N", 0.1667, 0.1667, 0.1139], ["N", 0.3333, 0.5, 0.1139], ["N", 0.5, 0.8333, 0.1139], ["N", 0.5, 0.3333, 0.1139], ["N", 0.6667, 0.6667, 0.1139], ["N", 0.8333, 1.0, 0.1139], ["N", 0.6667, 0.1667, 0.1139], ["N", 0.8333, 0.5, 0.1139], ["N", 0.0, 0.8333, 0.1139], ["N", 1.0, 0.3333, 0.1139], ["Ga", 0.1667, 0.6667, 0.1521], ["Ga", 0.3333, 1.0, 0.1521], ["Ga", 0.1667, 0.1667, 0.1521], ["Ga", 0.3333, 0.5, 0.1521], ["Ga", 0.5, 0.8333, 0.1521], ["Ga", 0.5, 0.3333, 0.1521], ["Ga", 0.6667, 0.6667, 0.1521], ["Ga", 0.8333, 1.0, 0.1521], ["Ga", 0.6667, 0.1667, 0.1521], ["Ga", 0.8333, 0.5, 0.1521], ["Ga", 0.0, 0.8333, 0.1521], ["Ga", 1.0, 0.3333, 0.1521], ["N", 0.0, 0.5, 0.1646], ["N", 0.1667, 0.8333, 0.1646], ["N", 0.0, 0.0, 0.1646], ["N", 0.1667, 0.3333, 0.1646], ["N", 0.3333, 0.6667, 0.1646], ["N", 0.3333, 0.1667, 0.1646], ["N", 0.5, 0.5, 0.1646], ["N", 0.6667, 0.8333, 0.1646], ["N", 0.5, 0.0, 0.1646], ["N", 0.6667, 0.3333, 0.1646], ["N", 0.8333, 0.6667, 0.1646], ["N", 0.8333, 0.1667, 0.1646], ["Ga", 0.0, 0.5, 0.2028], ["Ga", 0.1667, 0.8333, 0.2028], ["Ga", 0.0, 0.0, 0.2028], ["Ga", 0.1667, 0.3333, 0.2028], ["Ga", 0.3333, 0.6667, 0.2028], ["Ga", 0.3333, 0.1667, 0.2028], ["Ga", 0.5, 0.5, 0.2028], ["Ga", 0.6667, 0.8333, 0.2028], ["Ga", 0.5, 0.0, 0.2028], ["Ga", 0.6667, 0.3333, 0.2028], ["Ga", 0.8333, 0.6667, 0.2028], ["Ga", 0.8333, 0.1667, 0.2028], ["N", 0.1667, 0.6667, 0.2153], ["N", 0.3333, 1.0, 0.2153], ["N", 0.1667, 0.1667, 0.2153], ["N", 0.3333, 0.5, 0.2153], ["N", 0.5, 0.8333, 0.2153], ["N", 0.5, 0.3333, 0.2153], ["N", 0.6667, 0.6667, 0.2153], ["N", 0.8333, 1.0, 0.2153], ["N", 0.6667, 0.1667, 0.2153], ["N", 0.8333, 0.5, 0.2153], ["N", 0.0, 0.8333, 0.2153], ["N", 1.0, 0.3333, 0.2153], ["H", 0.3333, 1.0, 0.2352], ["H", 0.1667, 0.1667, 0.2352], ["H", 0.3333, 0.5, 0.2352], ["H", 0.5, 0.8333, 0.2352], ["H", 0.6667, 0.6667, 0.2352], ["H", 0.6667, 0.1667, 0.2352], ["H", 0.8333, 0.5, 0.2352], ["H", 0.0, 0.8333, 0.2352], ["H", 1.0, 0.3333, 0.2352], ["O", 0.6208, 0.8071, 0.5844], ["O", 0.5416, 0.6644, 0.8883], ["B", 0.5849, 0.9302, 0.9511], ["Ca", 0.4698, 0.7289, 0.6696], ["Ca", 0.9035, 0.0341, 0.7111], ["Ca", 0.0754, 0.8372, 0.7037], ["Ca", 0.6379, 0.0125, 0.6094], ["O", 0.8378, 0.7142, 0.5814], ["Ca", 0.1344, 0.8298, 0.6332], ["O", 0.3149, 0.8905, 0.8965], ["Ca", 0.1291, 0.2404, 0.7534], ["Ca", 0.9665, 0.8764, 0.8881], ["Ca", 0.5139, 0.8654, 0.8814], ["O", 0.6977, 0.4809, 0.6225], ["O", 0.8802, 0.0951, 0.751], ["O", 0.2371, 0.5766, 0.6646], ["O", 0.5166, 0.5276, 0.9619], ["O", 0.1131, 0.1187, 0.6468], ["O", 0.1091, 0.0, 0.8536], ["Ca", 0.4631, 0.2646, 0.6254], ["B", 0.2528, 0.1531, 0.7184], ["O", 0.2051, 0.8232, 0.9634], ["B", 0.9845, 0.5295, 0.6002], ["O", 0.7549, 0.9878, 0.7924], ["B", 0.9604, 0.7466, 0.8196], ["O", 0.7397, 0.8576, 0.8665], ["O", 0.6151, 0.3486, 0.5834], ["Ca", 0.2141, 0.5153, 0.6184], ["O", 0.1535, 0.2978, 0.9629], ["O", 0.9792, 0.2259, 0.6838], ["O", 0.8659, 0.7055, 0.9624], ["O", 0.3144, 0.6771, 0.9644], ["Ca", 0.4104, 0.057, 0.6798], ["Ca", 0.3489, 0.3322, 0.9444], ["O", 0.3087, 0.2772, 0.7783], ["O", 0.5246, 0.0001, 0.9633], ["O", 0.5749, 0.9079, 0.9251], ["O", 0.9976, 0.1532, 0.7913], ["O", 0.6733, 0.5551, 0.8376], ["O", 0.3911, 0.3331, 0.8221], ["O", 0.3394, 0.2085, 0.6634], ["O", 0.4689, 0.9905, 0.5814], ["O", 0.6057, 0.2395, 0.6575], ["O", 0.3201, 0.8119, 0.678], ["B", 0.1429, 0.1369, 0.8561], ["B", 0.9615, 0.2795, 0.6614], ["O", 0.4903, 0.7355, 0.6229], ["Ca", 0.9051, 0.9842, 0.8242], ["B", 0.8542, 0.5384, 0.7346], ["O", 0.0833, 0.7531, 0.8137], ["O", 0.2624, 0.2254, 0.8716], ["B", 0.6717, 0.729, 0.8775], ["O", 0.6526, 0.8728, 0.9654], ["Ca", 0.6091, 0.7095, 0.9337], ["B", 0.2885, 0.3163, 0.5943], ["Ca", 0.2308, 0.8723, 0.8498], ["O", 0.4456, 0.629, 0.8004], ["B", 0.9057, 0.3341, 0.9521], ["Ca", 0.2162, 0.3294, 0.6735], ["O", 0.7338, 0.4438, 0.7284], ["B", 0.7595, 0.7888, 0.6798], ["O", 0.551, 0.3746, 0.7863], ["B", 0.7324, 0.9887, 0.6606], ["O", 0.0726, 0.6606, 0.6756], ["O", 0.4369, 0.8921, 0.8435], ["O", 0.0766, 0.533, 0.582], ["O", 0.0267, 0.5905, 0.6235], ["B", 0.7005, 0.2014, 0.6606], ["B", 0.8707, 0.0771, 0.7776], ["Ca", 0.9523, 0.5732, 0.9293], ["B", 0.4889, 0.7324, 0.5964], ["O", 0.3993, 0.2425, 0.9076], ["O", 0.215, 0.8725, 0.5848], ["B", 0.419, 0.3243, 0.796], ["O", 0.3434, 0.7486, 0.7794], ["O", 0.9492, 0.4585, 0.9666], ["Ca", 0.5266, 0.871, 0.8063], ["B", 0.2059, 0.0952, 0.659], ["O", 0.1722, 0.3206, 0.5843], ["B", 0.5132, 0.6119, 0.7288], ["O", 0.7186, 0.9008, 0.6811], ["O", 0.285, 0.2929, 0.718], ["O", 0.8547, 0.8418, 0.9274], ["O", 0.8786, 0.7763, 0.8047], ["O", 0.1468, 0.1072, 0.9112], ["Ca", 0.8588, 0.5154, 0.6561], ["B", 0.9292, 0.838, 0.5944], ["Ca", 0.1887, 0.3305, 0.8114], ["O", 0.0686, 0.1887, 0.8453], ["Ca", 0.4811, 0.4129, 0.8608], ["Ca", 0.9868, 0.1356, 0.938], ["O", 0.0663, 0.7435, 0.8978], ["B", 0.7219, 0.4327, 0.6001], ["O", 0.3559, 0.398, 0.615], ["O", 0.7859, 0.9923, 0.6374], ["O", 0.8214, 0.1379, 0.5855], ["O", 0.4627, 0.6382, 0.7093], ["O", 0.9359, 0.8276, 0.6204], ["O", 0.9186, 0.7107, 0.8468], ["Ca", 0.989, 0.1258, 0.6138], ["B", 0.2068, 0.6793, 0.6733], ["Ca", 0.4908, 0.3351, 0.7435], ["O", 0.7483, 0.6534, 0.8795], ["O", 0.1787, 0.9664, 0.6684], ["O", 0.8652, 0.814, 0.6956], ["O", 0.6784, 0.6824, 0.6641], ["O", 0.3676, 0.171, 0.9651], ["O", 0.3668, 0.6605, 0.583], ["B", 0.2672, 0.1855, 0.8976], ["O", 0.9771, 0.6345, 0.7406], ["B", 0.1968, 0.7819, 0.9062], ["O", 0.9132, 0.3477, 0.9262], ["Ca", 0.1162, 0.6555, 0.7782], ["Ca", 0.3816, 0.0454, 0.9345], ["B", 0.3338, 0.6234, 0.7874], ["Ca", 0.6386, 0.6035, 0.7947], ["Ca", 0.6935, 0.6908, 0.6212], ["O", 0.841, 0.2978, 0.6589], ["O", 0.5633, 0.5791, 0.748], ["O", 0.3263, 0.2235, 0.5838], ["O", 0.2049, 0.6969, 0.9265], ["B", 0.7794, 0.6357, 0.8531], ["O", 0.2028, 0.5028, 0.7844], ["O", 0.9726, 0.9609, 0.9654], ["B", 0.8994, 0.836, 0.9519], ["O", 0.6557, 0.0589, 0.665], ["O", 0.1129, 0.0536, 0.722], ["O", 0.8532, 0.2039, 0.9642], ["B", 0.3475, 0.9571, 0.5954], ["O", 0.3578, 0.1209, 0.7185], ["O", 0.848, 0.4499, 0.592], ["O", 0.9925, 0.9677, 0.5824], ["O", 0.3644, 0.0019, 0.6204], ["B", 0.2452, 0.7333, 0.9526], ["O", 0.0481, 0.3231, 0.6407]]}, "structure_after_r2scan": {"lattice_angstrom": [[9.567, 5.524, 0.0], [-9.567, 5.524, 0.0], [0.0, 0.0, 51.23]], "sites_fractional": [["Ga", 0.0045, 0.5, 0.5483], ["Ga", 0.1747, 0.8378, 0.5487], ["Ga", 0.9973, 0.9945, 0.5469], ["Ga", 0.1598, 0.3273, 0.548], ["Ga", 0.3343, 0.6669, 0.548], ["Ga", 0.3274, 0.1709, 0.5485], ["Ga", 0.4984, 0.4974, 0.5411], ["Ga", 0.6608, 0.8314, 0.5485], ["Ga", 0.4971, 0.0024, 0.5458], ["Ga", 0.664, 0.3361, 0.5491], ["Ga", 0.8379, 0.6716, 0.5471], ["Ga", 0.8318, 0.1624, 0.5516], ["N", 0.1707, 0.6696, 0.5353], ["N", 0.3326, 0.008, 0.5349], ["N", 0.1608, 0.1636, 0.5347], ["N", 0.3294, 0.4965, 0.5352], ["N", 0.4982, 0.8342, 0.5347], ["N", 0.4969, 0.3306, 0.5341], ["N", 0.6659, 0.6666, 0.5352], ["N", 0.8289, 0.9944, 0.5359], ["N", 0.6683, 0.1707, 0.5366], ["N", 0.835, 0.5014, 0.5364], ["N", 0.0066, 0.8326, 0.5346], ["N", 0.996, 0.3296, 0.536], ["Ga", 0.1671, 0.6677, 0.4974], ["Ga", 0.3325, 0.001, 0.4971], ["Ga", 0.166, 0.1661, 0.497], ["Ga", 0.3308, 0.4994, 0.4965], ["Ga", 0.4999, 0.8334, 0.497], ["Ga", 0.4995, 0.3308, 0.4962], ["Ga", 0.6684, 0.6688, 0.4965], ["Ga", 0.8328, 1.0, 0.4978], ["Ga", 0.6682, 0.1678, 0.498], ["Ga", 0.8338, 0.5, 0.4978], ["Ga", 0.002, 0.8338, 0.497], ["Ga", 0.9986, 0.332, 0.4978], ["N", 0.0, 0.5, 0.4845], ["N", 0.1667, 0.8333, 0.4845], ["N", 0.0, 0.0, 0.4845], ["N", 0.1667, 0.3333, 0.4845], ["N", 0.3333, 0.6667, 0.4845], ["N", 0.3333, 0.1667, 0.4845], ["N", 0.5, 0.5, 0.4845], ["N", 0.6667, 0.8333, 0.4845], ["N", 0.5, 0.0, 0.4845], ["N", 0.6667, 0.3333, 0.4845], ["N", 0.8333, 0.6667, 0.4845], ["N", 0.8333, 0.1667, 0.4845], ["Ga", 0.0, 0.5, 0.4463], ["Ga", 0.1667, 0.8333, 0.4463], ["Ga", 0.0, 0.0, 0.4463], ["Ga", 0.1667, 0.3333, 0.4463], ["Ga", 0.3333, 0.6667, 0.4463], ["Ga", 0.3333, 0.1667, 0.4463], ["Ga", 0.5, 0.5, 0.4463], ["Ga", 0.6667, 0.8333, 0.4463], ["Ga", 0.5, 0.0, 0.4463], ["Ga", 0.6667, 0.3333, 0.4463], ["Ga", 0.8333, 0.6667, 0.4463], ["Ga", 0.8333, 0.1667, 0.4463], ["N", 0.1667, 0.6667, 0.4338], ["N", 0.3333, 1.0, 0.4338], ["N", 0.1667, 0.1667, 0.4338], ["N", 0.3333, 0.5, 0.4338], ["N", 0.5, 0.8333, 0.4338], ["N", 0.5, 0.3333, 0.4338], ["N", 0.6667, 0.6667, 0.4338], ["N", 0.8333, 1.0, 0.4338], ["N", 0.6667, 0.1667, 0.4338], ["N", 0.8333, 0.5, 0.4338], ["N", 0.0, 0.8333, 0.4338], ["N", 1.0, 0.3333, 0.4338], ["Ga", 0.1667, 0.6667, 0.3956], ["Ga", 0.3333, 1.0, 0.3956], ["Ga", 0.1667, 0.1667, 0.3956], ["Ga", 0.3333, 0.5, 0.3956], ["Ga", 0.5, 0.8333, 0.3956], ["Ga", 0.5, 0.3333, 0.3956], ["Ga", 0.6667, 0.6667, 0.3956], ["Ga", 0.8333, 1.0, 0.3956], ["Ga", 0.6667, 0.1667, 0.3956], ["Ga", 0.8333, 0.5, 0.3956], ["Ga", 0.0, 0.8333, 0.3956], ["Ga", 1.0, 0.3333, 0.3956], ["N", 0.0, 0.5, 0.3831], ["N", 0.1667, 0.8333, 0.3831], ["N", 0.0, 0.0, 0.3831], ["N", 0.1667, 0.3333, 0.3831], ["N", 0.3333, 0.6667, 0.3831], ["N", 0.3333, 0.1667, 0.3831], ["N", 0.5, 0.5, 0.3831], ["N", 0.6667, 0.8333, 0.3831], ["N", 0.5, 0.0, 0.3831], ["N", 0.6667, 0.3333, 0.3831], ["N", 0.8333, 0.6667, 0.3831], ["N", 0.8333, 0.1667, 0.3831], ["Ga", 0.0, 0.5, 0.3449], ["Ga", 0.1667, 0.8333, 0.3449], ["Ga", 0.0, 0.0, 0.3449], ["Ga", 0.1667, 0.3333, 0.3449], ["Ga", 0.3333, 0.6667, 0.3449], ["Ga", 0.3333, 0.1667, 0.3449], ["Ga", 0.5, 0.5, 0.3449], ["Ga", 0.6667, 0.8333, 0.3449], ["Ga", 0.5, 0.0, 0.3449], ["Ga", 0.6667, 0.3333, 0.3449], ["Ga", 0.8333, 0.6667, 0.3449], ["Ga", 0.8333, 0.1667, 0.3449], ["N", 0.1667, 0.6667, 0.3324], ["N", 0.3333, 1.0, 0.3324], ["N", 0.1667, 0.1667, 0.3324], ["N", 0.3333, 0.5, 0.3324], ["N", 0.5, 0.8333, 0.3324], ["N", 0.5, 0.3333, 0.3324], ["N", 0.6667, 0.6667, 0.3324], ["N", 0.8333, 1.0, 0.3324], ["N", 0.6667, 0.1667, 0.3324], ["N", 0.8333, 0.5, 0.3324], ["N", 0.0, 0.8333, 0.3324], ["N", 1.0, 0.3333, 0.3324], ["H", 0.3333, 1.0, 0.3125], ["H", 0.1667, 0.1667, 0.3125], ["H", 0.3333, 0.5, 0.3125], ["H", 0.5, 0.8333, 0.3125], ["H", 0.6667, 0.6667, 0.3125], ["H", 0.6667, 0.1667, 0.3125], ["H", 0.8333, 0.5, 0.3125], ["H", 0.0, 0.8333, 0.3125], ["H", 1.0, 0.3333, 0.3125], ["Ga", 0.9963, 0.4935, 0.0011], ["Ga", 0.1733, 0.8318, 0.9994], ["Ga", 0.0018, 0.997, 0.0005], ["Ga", 0.166, 0.3282, 0.9974], ["Ga", 0.3307, 0.6641, 0.0001], ["Ga", 0.3355, 0.1642, 0.9991], ["Ga", 0.5042, 0.5073, 0.997], ["Ga", 0.6652, 0.8396, 0.0006], ["Ga", 0.5014, 0.9986, 0.9996], ["Ga", 0.6649, 0.3346, 0.0061], ["Ga", 0.8388, 0.6738, 0.9988], ["Ga", 0.839, 0.1714, 1.0], ["N", 0.1622, 0.6615, 0.0126], ["N", 0.3369, 0.9986, 0.0125], ["N", 0.1683, 0.1633, 0.0122], ["N", 0.3335, 0.4981, 0.0112], ["N", 0.4964, 0.8318, 0.0133], ["N", 0.4999, 0.3381, 0.0124], ["N", 0.6714, 0.6733, 0.0113], ["N", 0.8358, 0.0035, 0.0124], ["N", 0.6685, 0.1678, 0.0124], ["N", 0.8323, 0.5042, 0.0125], ["N", 0.0072, 0.8328, 0.0125], ["N", 0.0042, 0.3331, 0.0132], ["Ga", 0.1665, 0.6665, 0.0505], ["Ga", 0.3335, 0.9997, 0.0503], ["Ga", 0.1668, 0.1667, 0.05], ["Ga", 0.3329, 0.4991, 0.0495], ["Ga", 0.4991, 0.8327, 0.0508], ["Ga", 0.4978, 0.3343, 0.0508], ["Ga", 0.6669, 0.6671, 0.0498], ["Ga", 0.8339, 0.0005, 0.0505], ["Ga", 0.6668, 0.165, 0.0511], ["Ga", 0.8348, 0.5026, 0.0511], ["Ga", 0.0016, 0.8335, 0.0504], ["Ga", 0.0017, 0.3332, 0.0507], ["N", 0.0, 0.5, 0.0632], ["N", 0.1667, 0.8333, 0.0632], ["N", 0.0, 0.0, 0.0632], ["N", 0.1667, 0.3333, 0.0632], ["N", 0.3333, 0.6667, 0.0632], ["N", 0.3333, 0.1667, 0.0632], ["N", 0.5, 0.5, 0.0632], ["N", 0.6667, 0.8333, 0.0632], ["N", 0.5, 0.0, 0.0632], ["N", 0.6667, 0.3333, 0.0632], ["N", 0.8333, 0.6667, 0.0632], ["N", 0.8333, 0.1667, 0.0632], ["Ga", 0.0, 0.5, 0.1014], ["Ga", 0.1667, 0.8333, 0.1014], ["Ga", 0.0, 0.0, 0.1014], ["Ga", 0.1667, 0.3333, 0.1014], ["Ga", 0.3333, 0.6667, 0.1014], ["Ga", 0.3333, 0.1667, 0.1014], ["Ga", 0.5, 0.5, 0.1014], ["Ga", 0.6667, 0.8333, 0.1014], ["Ga", 0.5, 0.0, 0.1014], ["Ga", 0.6667, 0.3333, 0.1014], ["Ga", 0.8333, 0.6667, 0.1014], ["Ga", 0.8333, 0.1667, 0.1014], ["N", 0.1667, 0.6667, 0.1139], ["N", 0.3333, 1.0, 0.1139], ["N", 0.1667, 0.1667, 0.1139], ["N", 0.3333, 0.5, 0.1139], ["N", 0.5, 0.8333, 0.1139], ["N", 0.5, 0.3333, 0.1139], ["N", 0.6667, 0.6667, 0.1139], ["N", 0.8333, 1.0, 0.1139], ["N", 0.6667, 0.1667, 0.1139], ["N", 0.8333, 0.5, 0.1139], ["N", 0.0, 0.8333, 0.1139], ["N", 1.0, 0.3333, 0.1139], ["Ga", 0.1667, 0.6667, 0.1521], ["Ga", 0.3333, 1.0, 0.1521], ["Ga", 0.1667, 0.1667, 0.1521], ["Ga", 0.3333, 0.5, 0.1521], ["Ga", 0.5, 0.8333, 0.1521], ["Ga", 0.5, 0.3333, 0.1521], ["Ga", 0.6667, 0.6667, 0.1521], ["Ga", 0.8333, 1.0, 0.1521], ["Ga", 0.6667, 0.1667, 0.1521], ["Ga", 0.8333, 0.5, 0.1521], ["Ga", 0.0, 0.8333, 0.1521], ["Ga", 1.0, 0.3333, 0.1521], ["N", 0.0, 0.5, 0.1646], ["N", 0.1667, 0.8333, 0.1646], ["N", 0.0, 0.0, 0.1646], ["N", 0.1667, 0.3333, 0.1646], ["N", 0.3333, 0.6667, 0.1646], ["N", 0.3333, 0.1667, 0.1646], ["N", 0.5, 0.5, 0.1646], ["N", 0.6667, 0.8333, 0.1646], ["N", 0.5, 0.0, 0.1646], ["N", 0.6667, 0.3333, 0.1646], ["N", 0.8333, 0.6667, 0.1646], ["N", 0.8333, 0.1667, 0.1646], ["Ga", 0.0, 0.5, 0.2028], ["Ga", 0.1667, 0.8333, 0.2028], ["Ga", 0.0, 0.0, 0.2028], ["Ga", 0.1667, 0.3333, 0.2028], ["Ga", 0.3333, 0.6667, 0.2028], ["Ga", 0.3333, 0.1667, 0.2028], ["Ga", 0.5, 0.5, 0.2028], ["Ga", 0.6667, 0.8333, 0.2028], ["Ga", 0.5, 0.0, 0.2028], ["Ga", 0.6667, 0.3333, 0.2028], ["Ga", 0.8333, 0.6667, 0.2028], ["Ga", 0.8333, 0.1667, 0.2028], ["N", 0.1667, 0.6667, 0.2153], ["N", 0.3333, 1.0, 0.2153], ["N", 0.1667, 0.1667, 0.2153], ["N", 0.3333, 0.5, 0.2153], ["N", 0.5, 0.8333, 0.2153], ["N", 0.5, 0.3333, 0.2153], ["N", 0.6667, 0.6667, 0.2153], ["N", 0.8333, 1.0, 0.2153], ["N", 0.6667, 0.1667, 0.2153], ["N", 0.8333, 0.5, 0.2153], ["N", 0.0, 0.8333, 0.2153], ["N", 1.0, 0.3333, 0.2153], ["H", 0.3333, 1.0, 0.2352], ["H", 0.1667, 0.1667, 0.2352], ["H", 0.3333, 0.5, 0.2352], ["H", 0.5, 0.8333, 0.2352], ["H", 0.6667, 0.6667, 0.2352], ["H", 0.6667, 0.1667, 0.2352], ["H", 0.8333, 0.5, 0.2352], ["H", 0.0, 0.8333, 0.2352], ["H", 1.0, 0.3333, 0.2352], ["O", 0.617, 0.7986, 0.5844], ["O", 0.5334, 0.6544, 0.8888], ["B", 0.5813, 0.9252, 0.9513], ["Ca", 0.4695, 0.7064, 0.6691], ["Ca", 0.9264, 0.0267, 0.7054], ["Ca", 0.0749, 0.8125, 0.7039], ["Ca", 0.639, 0.0065, 0.6094], ["O", 0.8477, 0.714, 0.582], ["Ca", 0.1429, 0.8095, 0.633], ["O", 0.3095, 0.8828, 0.8967], ["Ca", 0.1282, 0.1877, 0.7511], ["Ca", 0.9574, 0.8646, 0.8877], ["Ca", 0.515, 0.8608, 0.8812], ["O", 0.6975, 0.4795, 0.6231], ["O", 0.8847, 0.0507, 0.7475], ["O", 0.237, 0.5523, 0.6646], ["O", 0.5131, 0.5198, 0.9618], ["O", 0.0745, 0.0874, 0.6582], ["O", 0.0984, 0.9846, 0.8529], ["Ca", 0.4597, 0.2528, 0.6246], ["B", 0.2693, 0.138, 0.7156], ["O", 0.2057, 0.8201, 0.9634], ["B", 0.977, 0.514, 0.6008], ["O", 0.7555, 0.9634, 0.7896], ["B", 0.9577, 0.7333, 0.8216], ["O", 0.7351, 0.8471, 0.8678], ["O", 0.6129, 0.3616, 0.5826], ["Ca", 0.2055, 0.4954, 0.6184], ["O", 0.1499, 0.2917, 0.9628], ["O", 0.9907, 0.2422, 0.6869], ["O", 0.8644, 0.7022, 0.9625], ["O", 0.3126, 0.6718, 0.9645], ["Ca", 0.4063, 0.0354, 0.6756], ["Ca", 0.3438, 0.3257, 0.9435], ["O", 0.3134, 0.2674, 0.7759], ["O", 0.5239, 0.9973, 0.9637], ["O", 0.5685, 0.9025, 0.9254], ["O", 0.9972, 0.1298, 0.7883], ["O", 0.6663, 0.5444, 0.8377], ["O", 0.3876, 0.3312, 0.8198], ["O", 0.3192, 0.1789, 0.6598], ["O", 0.4736, 0.9935, 0.5814], ["O", 0.6036, 0.218, 0.654], ["O", 0.3199, 0.7925, 0.6728], ["B", 0.1391, 0.1237, 0.8547], ["B", 0.9638, 0.2791, 0.6637], ["O", 0.4872, 0.7118, 0.623], ["Ca", 0.9063, 0.9734, 0.8227], ["B", 0.8581, 0.538, 0.7336], ["O", 0.0828, 0.7441, 0.8161], ["O", 0.26, 0.2087, 0.8702], ["B", 0.6641, 0.7172, 0.8782], ["O", 0.6487, 0.8667, 0.9654], ["Ca", 0.6025, 0.7036, 0.9338], ["B", 0.2791, 0.3009, 0.5947], ["Ca", 0.2363, 0.8696, 0.85], ["O", 0.4539, 0.6396, 0.8014], ["B", 0.904, 0.3282, 0.9521], ["Ca", 0.2172, 0.3168, 0.6737], ["O", 0.7402, 0.4445, 0.7262], ["B", 0.7606, 0.7713, 0.6794], ["O", 0.5549, 0.373, 0.7853], ["B", 0.735, 0.9651, 0.6574], ["O", 0.073, 0.6363, 0.6763], ["O", 0.4415, 0.8918, 0.8438], ["O", 0.0705, 0.5239, 0.5823], ["O", 0.0194, 0.571, 0.6245], ["B", 0.7052, 0.1903, 0.6587], ["B", 0.8714, 0.0455, 0.7743], ["Ca", 0.9473, 0.5639, 0.9288], ["B", 0.4858, 0.7191, 0.5967], ["O", 0.386, 0.2242, 0.908], ["O", 0.2185, 0.8652, 0.5844], ["B", 0.4216, 0.3208, 0.7942], ["O", 0.3438, 0.7548, 0.7815], ["O", 0.9441, 0.4525, 0.9665], ["Ca", 0.5329, 0.8786, 0.8059], ["B", 0.1836, 0.0661, 0.6615], ["O", 0.1697, 0.3137, 0.5838], ["B", 0.5239, 0.6189, 0.73], ["O", 0.7273, 0.8896, 0.6794], ["O", 0.2916, 0.2744, 0.7157], ["O", 0.8489, 0.8361, 0.9275], ["O", 0.8778, 0.7632, 0.806], ["O", 0.1327, 0.1001, 0.9094], ["Ca", 0.853, 0.5083, 0.6576], ["B", 0.943, 0.8386, 0.5944], ["Ca", 0.1812, 0.3173, 0.8083], ["O", 0.0704, 0.1797, 0.8431], ["Ca", 0.4681, 0.4063, 0.8587], ["Ca", 0.9809, 0.1291, 0.9371], ["O", 0.0602, 0.7361, 0.8986], ["B", 0.7191, 0.4322, 0.6004], ["O", 0.3319, 0.3669, 0.6176], ["O", 0.7754, 0.9471, 0.634], ["O", 0.8239, 0.1302, 0.586], ["O", 0.4761, 0.6543, 0.7112], ["O", 0.9573, 0.8326, 0.6203], ["O", 0.9108, 0.6925, 0.8482], ["Ca", 0.9917, 0.1057, 0.6172], ["B", 0.2059, 0.6564, 0.672], ["Ca", 0.4995, 0.3327, 0.7422], ["O", 0.7375, 0.6388, 0.88], ["O", 0.1705, 0.9388, 0.6678], ["O", 0.8665, 0.7933, 0.6948], ["O", 0.6752, 0.6634, 0.6643], ["O", 0.3666, 0.1672, 0.9648], ["O", 0.3625, 0.6527, 0.5832], ["B", 0.2575, 0.172, 0.8967], ["O", 0.9798, 0.6333, 0.7406], ["B", 0.1913, 0.7748, 0.9065], ["O", 0.9122, 0.3402, 0.9262], ["Ca", 0.1176, 0.6559, 0.7797], ["Ca", 0.3847, 0.0409, 0.9341], ["B", 0.3362, 0.6318, 0.7906], ["Ca", 0.6386, 0.6032, 0.7951], ["Ca", 0.7073, 0.7005, 0.6214], ["O", 0.841, 0.2949, 0.6617], ["O", 0.5697, 0.5758, 0.7482], ["O", 0.3236, 0.2146, 0.5836], ["O", 0.2002, 0.6894, 0.9268], ["B", 0.7708, 0.621, 0.8538], ["O", 0.204, 0.5126, 0.7898], ["O", 0.97, 0.9576, 0.9651], ["B", 0.8961, 0.8318, 0.9518], ["O", 0.671, 0.0483, 0.6595], ["O", 0.1308, 0.0329, 0.7198], ["O", 0.8515, 0.1985, 0.9643], ["B", 0.3499, 0.951, 0.5953], ["O", 0.3785, 0.1138, 0.7152], ["O", 0.84, 0.4351, 0.5927], ["O", 0.0009, 0.9683, 0.5823], ["O", 0.3652, 0.9899, 0.6207], ["B", 0.2428, 0.7276, 0.9527], ["O", 0.0367, 0.3014, 0.6412]]}, "definitions": "The barrier for holes is the channel's valence edge less the insulator's, and that for electrons is the insulator's conduction edge less the channel's. By our own rule, the glass's valence edge passes over one filled level for every 20 anions, which in oxides usually puts it 0.2 to 0.7 eV under the highest, and with nitrogen can put it further. Its conduction edge passes over up to as many empty levels that are spread over fewer than ten atoms.", "run_times": ["r²SCAN and HSE06 on the channel's crystal (4 atoms): 11 s on 16 vCPUs (Intel Xeon).", "melt, quench and vibrations of the glass with PET-MAD, 6 runs (126 atoms): 2,785 to 2,914 s each on 4 vCPUs (AMD EPYC).", "r²SCAN relaxation of the glass in the DFT code, 6 runs (126 atoms): 351 to 1,269 s each on 16 vCPUs (AMD EPYC).", "levels of the glass in the DFT code, once with HSE06 and twice with dielectric-dependent PBE0, 6 runs (126 atoms): 346 to 601 s each on 16 vCPUs (AMD EPYC, Intel Xeon).", "melt and quench of the insulator on the channel with PET-MAD, 10 runs (303 atoms): 808 to 1,700 s each on 16 vCPUs (AMD EPYC, Intel Xeon).", "r²SCAN relaxation of the stack in the DFT code, 10 runs (393 atoms): 502 to 1,156 s each on 16 vCPUs (AMD EPYC, Intel Xeon)."]}